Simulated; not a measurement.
{"formula": "CuAuSn", "space_group": "I4/mmm", "property": "electron–phonon coupling and superconductivity", "method": {"name": "Harmonic phonons and their coupling to the electrons by linear response in r²SCAN, without spin–orbit coupling, and then the isotropic Eliashberg equations, with an assumed μ* of 0.13, the conventional value (arXiv:cond-mat/9604124), which we take at the phonons' root mean square energy", "program": "dft", "known_error": "In our tests on 39 superconductors it gave 0.3 to 5.5 times the measured transition temperature, and typically 1.3 times, on 20 its λ was typically 1.5 times the value inferred from experiment, and a few metals that hardly superconduct, or don't, got transitions of up to 12 K."}, "notes": ["The mesh of phonons stands for a supercell 12 Å wide. The electrons' smearing of 0.4 eV, with which the phonons were calculated, can hide a weak charge-density wave. For the sums over the Fermi surface, the phonons and their coupling were interpolated onto a much denser mesh.", "Spin–orbit coupling is left out, which may matter with Au.", "Our own script gets the gap at 0 K, which is Δ and not 2Δ, from the isotropic transition by Mitrović's fit, the coherence length from that gap, and the penetration depth from λ and the plasma energy, as means over directions for a crystal without defects."], "caution": "Some of these results are doubtful; see the notes after them.", "values": {"electron_phonon_coupling_lambda": 0.47, "lambda_by_the_element_that_moves": {"Cu": 0.14, "Au": 0.19, "Sn": 0.15}, "three_lowest_branches_share_of_lambda_percent": 40, "most_strongly_coupled_share_of_the_zone_that_gives_half_of_lambda_percent": 43, "superconducting_temperature_K": 0.4, "superconducting_temperature_at_other_mu_star_K": {"0.10": 0.73, "0.16": 0.19}, "superconducting_temperature_anisotropic_K": 0.47, "superconducting_temperature_by_mcmillans_formula_K": 0.47, "superconducting_temperature_by_allen_and_dynes_formula_K": 0.48, "superconducting_gap_meV": 0.06, "london_penetration_depth_nm": 33, "coherence_length_nm": 2700, "sommerfeld_coefficient_with_phonon_enhancement_mJ_per_K2_per_mol_of_formula_units": 3.0, "states_of_both_spins_at_fermi_level_per_eV_per_atom": 0.29, "plasma_energy_eV": 7.4, "root_mean_square_fermi_speed_1e6_m_per_s": 1.14, "coupling_weighted_logarithmic_mean_phonon_energy_meV": 7.5, "coupling_weighted_root_mean_square_phonon_energy_meV": 10, "lambda_times_mean_square_phonon_energy_meV2": 48, "phonon_energy_below_which_half_of_lambda_lies_meV": 6.9, "highest_phonon_energy_meV": 24}, "structure": {"cell": {"a": 4.109, "c": 12.839}, "sites": [["Cu", "4c", 0, 0.5, 0], ["Au", "4e", 0, 0, 0.1312], ["Sn", "4e", 0, 0, 0.3451]], "relaxed_in": "r²SCAN", "starting_structure": "a calculated one from the Materials Project"}, "ground_state": {"method": "r²SCAN", "program": "dft", "energy_above_hull_meV_per_atom": 24, "magnetic_order": "none"}, "notes_on_the_results": {"notes": ["The anisotropic transition temperature is from equations that let the gap vary over the Fermi surface, and follow the density of states away from the Fermi level. At a quarter of that temperature, the middle 90% of the states at the Fermi level have gaps of 0.049 to 0.090 meV, a spread of 61% of their mean. With a transition under 1 K, that spread is unsure, and isn't among the values.", "With an eighth of the points on the mesh for the Fermi surface, λ comes out within 1%, and the transition within 0.1 K. The full mesh's density of states is within 3% of the converged one. The phonons' own mesh wasn't refined. At q = (0.5, 0, 0.5) in the reciprocal axes of the cell that is given, where a distortion would double the primitive cell, the phonons are merely interpolated, so an instability there could be missed."]}, "run_times": {"this_property": ["r²SCAN single point, 2 runs (6 atoms): 5 s (100 k-points) and 12 s (800 k-points) on 4 vCPUs (Intel Xeon).", "r²SCAN relaxation (6 atoms, 400 k-points, 7 steps): 16 s on 4 vCPUs (Intel Xeon).", "r²SCAN DFPT electron–phonon coupling with its ground state, Boltzmann resistivity and Eliashberg equations (6 atoms, 432 k-points, 16-point q-mesh, 8,192-point fine k- and q-mesh): 85 min on 60 vCPUs (Intel Xeon).", "Together these used 85 vCPU-hours."]}}